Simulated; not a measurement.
{"pair": "Se–Tl", "atomic_numbers": [34, 81], "series": ["Short-range repulsion between Se and another atom", "Short-range repulsion between Tl and another atom"], "about": "The energy of two neutral atoms as they're pushed together, over that of the separate atoms in the same method. It sets how an ion scatters and slows in plasma etching, sputtering and implantation. Each value is that of the lowest electronic state found with the nuclei at rest. A real collision can be too fast to stay in that state, and can eject electrons, and in a solid the neighbours change the last few eV.", "method": "All-electron calculations in PySCF, spin-unrestricted, with scalar relativity (spin-free X2C), Gaussian nuclei, density fitting and no spin–orbit coupling. The basis is Dyall's uncontracted all-electron triple-zeta one, to which we added even-tempered diffuse functions, and d and f functions in its gaps. It has no counterpoise correction. Of the functionals, r²SCAN is the main one, and only ωB97M-V has a term for dispersion.", "search": "At each distance r²SCAN searched the spins and the numbers of filled σ, π, δ and φ orbitals, in the like double-zeta basis, with real orbitals and the symmetry C2v. It moved one electron at a time, tried the neighbouring distances' configurations and orbitals, and tried opposite spins on the two atoms. The other methods ranked up to twelve of its configurations within 2 eV of its lowest, in that basis. Its own lowest few and each of theirs were then run in the triple-zeta basis, where each method gives its lowest. They all start from r²SCAN's orbitals, so they can miss a state that it puts higher or lacks, as where Hartree–Fock would part the two spins further, or slide into another of the same symmetry. No solution's stability was tested, so one may be a saddle point, and too high. For each free atom, up to eight within 2 eV were run in every method. A d-block atom was also run from every high-spin filling of its s and d orbitals, and of their hybrids. Under about 100 eV, Hartree–Fock then made a like search of its own for the pair, and gives the lower of its two results. MP2 and CCSD(T) weren't run on that search's states.", "correlated_methods": "CCSD(T) is unrestricted MP2 in the triple-zeta basis, plus the difference between CCSD(T) and MP2 in the double-zeta one, without its highest empty orbitals. For the pair it's the lowest over the configurations that are lowest in r²SCAN, ωB97M-V or MP2. A run with an amplitude over 0.6 has broken down, and isn't counted, for the pair or for an atom. CCSD(T) also needs the same Hartree–Fock determinant in both bases. So under 100 eV it isn't given where a jump in the difference between their MP2 correlation energies suggests otherwise, as at about 0.2% of points. MP2 and CCSD(T) correlate the outer 19 of the 115 electrons, and are given only at distances where a gap still lies between those and the rest. In MP2 tests of four heavy pairs that freeze shallow shells, that raised the repulsion by up to 4% at 20 to 110 eV, and by up to 16% at a few eV.", "formulas": "ZBL, Kr–C and Molière aren't calculations of this pair. They're the general screened Coulomb formulas that simulators of sputtering and implantation use, with the last two on Firsov's screening length, as in SDTrimSP's manual (Mutzke et al., report IPP 2019-02).", "numerical_checks": "A sample of 89 pairs was searched again, about twice as widely. Atoms with open d shells are the hardest to search, and there is one such atom in 39 of those pairs, and two in 14. Of the sample's 1845 distances, the second search was over 0.05 eV lower at 5 (at worst by 0.08 eV, for Mg–La at 2.2 Å, or 4% of its energy of 2.11 eV), and the first at 4 (at worst by 0.12 eV, for Br–Zr at 2 Å, or 7.1% of its energy of -1.67 eV). At 24 test geometries of 12 pairs, a much finer grid, exact integrals on the same density, and dropping fewer nearly dependent functions each moved r²SCAN's repulsion by at most 0.004 eV, and at most 0.7%.", "lab_check": "This sort of pair hasn't been checked against measurements, which we have only for pairs of noble gases. Pairs of noble gases missed our check against 26 curves of 14 pairs, which were fitted to the scattering of fast beams between 1954 and 1974, and mostly come from one review (Leonas, Sov. Phys. Usp. 15, 266 (1973)). At the middles of those curves, from 0.4 to 78 eV, r²SCAN's closest approach is off by a mean 5.4% (the mark was 5%, the signed mean is +3.7% and the worst 13%), CCSD(T)'s by 5.4% and the ZBL formula's by 9.7%. In its changes between pairs, of a mean 0.61 Å, r²SCAN is off by 21% (the mark was a third), with the right sign in 219 of the 222 over 0.1 Å.", "doubts": ["All the methods lack spin–orbit coupling, which is strong in Tl. In rough tests of six pairs with W, Pt, Pb or Bi (smeared r²SCAN without spin, in the double-zeta basis), it raised the repulsion by 8 to 48% at 2 to 5 eV, and moved it by up to 5% near 35 eV, and by at most 0.6% over 200 eV. So the last few eV are probably too low, and the free atom's spin needn't be the real one's."], "free_atoms_in_r²SCAN": {"Se": {"spin": 2, "highest_filled_level_eV": -5.98}, "Tl": {"spin": 1, "highest_filled_level_eV": -2.89}}, "energies_eV": [{"distance_Å": 0.35, "r²SCAN": 9449.4, "LDA": 9426.6, "PBE0": 9443.6, "ωB97M-V": 9448.5, "Hartree–Fock": 9459.9, "ZBL": 10270.5, "Kr–C": 9221.5, "Molière": 10529.4}, {"distance_Å": 0.4, "r²SCAN": 6525.6, "LDA": 6506.5, "PBE0": 6521.3, "ωB97M-V": 6525.4, "Hartree–Fock": 6535.8, "ZBL": 7066.7, "Kr–C": 6283.8, "Molière": 7505.8}, {"distance_Å": 0.45, "r²SCAN": 4609.4, "LDA": 4592.9, "PBE0": 4605.9, "ωB97M-V": 4609.4, "Hartree–Fock": 4619.0, "ZBL": 5000.3, "Kr–C": 4398.4, "Molière": 5463.1}, {"distance_Å": 0.5, "r²SCAN": 3283.1, "LDA": 3269.6, "PBE0": 3280.1, "ωB97M-V": 3283.1, "Hartree–Fock": 3289.6, "MP2": 3286.0, "CCSD(T)": 3286.4, "ZBL": 3619.1, "Kr–C": 3147.7, "Molière": 4037.7}, {"distance_Å": 0.6, "r²SCAN": 1751.4, "LDA": 1742.0, "PBE0": 1749.6, "ωB97M-V": 1751.4, "Hartree–Fock": 1755.2, "MP2": 1752.0, "CCSD(T)": 1752.4, "ZBL": 1998.3, "Kr–C": 1699.4, "Molière": 2278.6}, {"distance_Å": 0.7, "r²SCAN": 1012.1, "LDA": 1004.7, "PBE0": 1011.1, "ωB97M-V": 1012.4, "Hartree–Fock": 1016.7, "MP2": 1013.8, "CCSD(T)": 1014.1, "ZBL": 1163.1, "Kr–C": 967.6, "Molière": 1325.6}, {"distance_Å": 0.8, "r²SCAN": 612.6, "LDA": 606.6, "PBE0": 612.1, "ωB97M-V": 613.1, "Hartree–Fock": 617.9, "MP2": 614.5, "CCSD(T)": 615.2, "ZBL": 704.1, "Kr–C": 572.3, "Molière": 787.8}, {"distance_Å": 0.9, "r²SCAN": 376.1, "LDA": 371.3, "PBE0": 375.8, "ωB97M-V": 376.7, "Hartree–Fock": 380.7, "MP2": 377.7, "CCSD(T)": 378.5, "ZBL": 439.8, "Kr–C": 348.0, "Molière": 475.7}, {"distance_Å": 1.0, "r²SCAN": 233.0, "LDA": 229.1, "PBE0": 232.9, "ωB97M-V": 233.5, "Hartree–Fock": 236.8, "MP2": 234.1, "CCSD(T)": 234.8, "ZBL": 282.0, "Kr–C": 215.9, "Molière": 290.9}, {"distance_Å": 1.1, "r²SCAN": 146.2, "LDA": 143.1, "PBE0": 146.2, "ωB97M-V": 146.7, "Hartree–Fock": 149.5, "MP2": 146.9, "CCSD(T)": 147.5, "ZBL": 185.0, "Kr–C": 136.0, "Molière": 179.6}, {"distance_Å": 1.2, "r²SCAN": 92.97, "LDA": 90.37, "PBE0": 93.03, "ωB97M-V": 93.4, "Hartree–Fock": 95.96, "MP2": 93.32, "CCSD(T)": 93.98, "ZBL": 123.9, "Kr–C": 86.62, "Molière": 111.9}, {"distance_Å": 1.3, "r²SCAN": 59.52, "LDA": 57.28, "PBE0": 59.62, "ωB97M-V": 59.91, "Hartree–Fock": 62.35, "MP2": 59.74, "CCSD(T)": 60.37, "ZBL": 84.5, "Kr–C": 55.69, "Molière": 70.17}, {"distance_Å": 1.4, "r²SCAN": 37.99, "LDA": 36.03, "PBE0": 38.11, "ωB97M-V": 38.36, "Hartree–Fock": 40.69, "MP2": 38.15, "CCSD(T)": 38.74, "ZBL": 58.64, "Kr–C": 36.06, "Molière": 44.27}, {"distance_Å": 1.5, "r²SCAN": 23.86, "LDA": 22.12, "PBE0": 23.99, "ωB97M-V": 24.2, "Hartree–Fock": 26.43, "MP2": 24.01, "CCSD(T)": 24.54, "ZBL": 41.32, "Kr–C": 23.49, "Molière": 28.07}, {"distance_Å": 1.6, "r²SCAN": 14.47, "LDA": 12.93, "PBE0": 14.61, "ωB97M-V": 14.79, "Hartree–Fock": 16.9, "MP2": 14.63, "CCSD(T)": 15.09, "ZBL": 29.52, "Kr–C": 15.38, "Molière": 17.88}, {"distance_Å": 1.8, "r²SCAN": 4.029, "LDA": 2.801, "PBE0": 4.174, "ωB97M-V": 4.33, "Hartree–Fock": 6.2, "MP2": 4.215, "CCSD(T)": 4.55, "ZBL": 15.62, "Kr–C": 6.672, "Molière": 7.336}, {"distance_Å": 2.0, "r²SCAN": -0.48, "LDA": -1.498, "PBE0": -0.338, "ωB97M-V": -0.187, "Hartree–Fock": 1.492, "MP2": -0.272, "CCSD(T)": -0.043, "ZBL": 8.593, "Kr–C": 2.932, "Molière": 3.048}, {"distance_Å": 2.2, "r²SCAN": -2.238, "LDA": -3.119, "PBE0": -2.105, "ωB97M-V": -1.954, "Hartree–Fock": -0.419, "MP2": -2.013, "CCSD(T)": -1.868, "ZBL": 4.869, "Kr–C": 1.302, "Molière": 1.279}], "closest_approach": {"about": "The turning point of a head-on collision with that energy in the centre-of-mass frame, by interpolating each method's energies.", "values": [{"energy_eV": 1, "distance_Å": {"r²SCAN": 1.912, "LDA": 1.864, "PBE0": 1.919, "ωB97M-V": 1.927, "Hartree–Fock": 2.034, "MP2": 1.922, "CCSD(T)": 1.936, "ZBL": 2.796, "Kr–C": 2.266, "Molière": 2.257}, "formulas'_errors_in_%_of_r²SCAN's_distance": {"ZBL": 46.2, "Kr–C": 18.5, "Molière": 18.0}, "of_the_methods_but_Hartree–Fock": {"spread_in_%_of_r²SCAN's_distance": 3.8, "against_ZBL": "all stop the atoms closer together"}}, {"energy_eV": 3, "distance_Å": {"r²SCAN": 1.833, "LDA": 1.794, "PBE0": 1.838, "ωB97M-V": 1.843, "Hartree–Fock": 1.917, "MP2": 1.839, "CCSD(T)": 1.85, "ZBL": 2.377, "Kr–C": 1.994, "Molière": 2.004}, "formulas'_errors_in_%_of_r²SCAN's_distance": {"ZBL": 29.7, "Kr–C": 8.8, "Molière": 9.3}, "of_the_methods_but_Hartree–Fock": {"spread_in_%_of_r²SCAN's_distance": 3.1, "against_ZBL": "all stop the atoms closer together"}}, {"energy_eV": 10, "distance_Å": {"r²SCAN": 1.666, "LDA": 1.643, "PBE0": 1.669, "ωB97M-V": 1.672, "Hartree–Fock": 1.71, "MP2": 1.669, "CCSD(T)": 1.677, "ZBL": 1.948, "Kr–C": 1.703, "Molière": 1.73}, "formulas'_errors_in_%_of_r²SCAN's_distance": {"ZBL": 16.9, "Kr–C": 2.2, "Molière": 3.8}, "of_the_methods_but_Hartree–Fock": {"spread_in_%_of_r²SCAN's_distance": 2.0, "against_ZBL": "all stop the atoms closer together"}}, {"energy_eV": 30, "distance_Å": {"r²SCAN": 1.451, "LDA": 1.438, "PBE0": 1.452, "ωB97M-V": 1.454, "Hartree–Fock": 1.471, "MP2": 1.453, "CCSD(T)": 1.457, "ZBL": 1.595, "Kr–C": 1.443, "Molière": 1.485}, "formulas'_errors_in_%_of_r²SCAN's_distance": {"ZBL": 9.9, "Kr–C": -0.6, "Molière": 2.3}, "of_the_methods_but_Hartree–Fock": {"spread_in_%_of_r²SCAN's_distance": 1.3, "against_ZBL": "all stop the atoms closer together"}}, {"energy_eV": 100, "distance_Å": {"r²SCAN": 1.184, "LDA": 1.178, "PBE0": 1.184, "ωB97M-V": 1.185, "Hartree–Fock": 1.191, "MP2": 1.185, "CCSD(T)": 1.186, "ZBL": 1.255, "Kr–C": 1.168, "Molière": 1.224}, "formulas'_errors_in_%_of_r²SCAN's_distance": {"ZBL": 6.1, "Kr–C": -1.3, "Molière": 3.4}, "of_the_methods_but_Hartree–Fock": {"spread_in_%_of_r²SCAN's_distance": 0.7, "against_ZBL": "all stop the atoms closer together"}}, {"energy_eV": 300, "distance_Å": {"r²SCAN": 0.947, "LDA": 0.944, "PBE0": 0.947, "ωB97M-V": 0.947, "Hartree–Fock": 0.95, "MP2": 0.948, "CCSD(T)": 0.948, "ZBL": 0.986, "Kr–C": 0.931, "Molière": 0.994}, "formulas'_errors_in_%_of_r²SCAN's_distance": {"ZBL": 4.1, "Kr–C": -1.7, "Molière": 4.9}, "of_the_methods_but_Hartree–Fock": {"spread_in_%_of_r²SCAN's_distance": 0.5, "against_ZBL": "all stop the atoms closer together"}}, {"energy_eV": 1000, "distance_Å": {"r²SCAN": 0.702, "LDA": 0.701, "PBE0": 0.702, "ωB97M-V": 0.702, "Hartree–Fock": 0.703, "MP2": 0.703, "CCSD(T)": 0.703, "ZBL": 0.729, "Kr–C": 0.694, "Molière": 0.754}, "formulas'_errors_in_%_of_r²SCAN's_distance": {"ZBL": 3.9, "Kr–C": -1.2, "Molière": 7.3}, "of_the_methods_but_Hartree–Fock": {"spread_in_%_of_r²SCAN's_distance": 0.3, "against_ZBL": "all stop the atoms closer together"}}, {"energy_eV": 3000, "distance_Å": {"r²SCAN": 0.514, "LDA": 0.513, "PBE0": 0.514, "ωB97M-V": 0.514, "Hartree–Fock": 0.514, "MP2": 0.514, "CCSD(T)": 0.514, "ZBL": 0.53, "Kr–C": 0.507, "Molière": 0.551}, "formulas'_errors_in_%_of_r²SCAN's_distance": {"ZBL": 3.3, "Kr–C": -1.2, "Molière": 7.3}, "of_the_methods_but_Hartree–Fock": {"spread_in_%_of_r²SCAN's_distance": 0.1, "against_ZBL": "all stop the atoms closer together"}}]}, "momentum_transfer_cross_section": {"about": "The classical scattering integral of 1 − cos θ over the impact area, at that energy in the centre-of-mass frame, by our own quadrature. A calculated curve counts only where it's positive, so the pair's attraction is left out. The nuclear stopping is the energy that the moving atom loses to one at rest, integrated over the impact area, and so is that area times half its loss in a head-on collision. It's for the elements' mean masses, and leaves out electronic stopping.", "values": [{"energy_eV": 100, "area_Å²": {"r²SCAN": 5.04, "LDA": 4.99, "PBE0": 5.04, "ωB97M-V": 5.05, "Hartree–Fock": 5.11, "MP2": 5.05, "CCSD(T)": 5.06, "ZBL": 5.7, "Kr–C": 4.87, "Molière": 5.28}, "formulas'_errors_in_%_of_r²SCAN's_area": {"ZBL": 13.1, "Kr–C": -3.5, "Molière": 4.6}, "nuclear_stopping": {"Se on Tl": {"energy_in_the_laboratory_eV": 139, "eV_Å²": {"r²SCAN": 281.0, "ZBL": 318.0}}, "Tl on Se": {"energy_in_the_laboratory_eV": 359, "eV_Å²": {"r²SCAN": 727.0, "ZBL": 823.0}}}}, {"energy_eV": 300, "area_Å²": {"r²SCAN": 3.29, "LDA": 3.27, "PBE0": 3.29, "ωB97M-V": 3.29, "Hartree–Fock": 3.31, "MP2": 3.3, "CCSD(T)": 3.3, "ZBL": 3.58, "Kr–C": 3.17, "Molière": 3.57}, "formulas'_errors_in_%_of_r²SCAN's_area": {"ZBL": 8.9, "Kr–C": -3.6, "Molière": 8.3}, "nuclear_stopping": {"Se on Tl": {"energy_in_the_laboratory_eV": 416, "eV_Å²": {"r²SCAN": 550.0, "ZBL": 599.0}}, "Tl on Se": {"energy_in_the_laboratory_eV": 1076, "eV_Å²": {"r²SCAN": 1420.0, "ZBL": 1550.0}}}}, {"energy_eV": 1000, "area_Å²": {"r²SCAN": 1.89, "LDA": 1.88, "PBE0": 1.89, "ωB97M-V": 1.89, "Hartree–Fock": 1.9, "MP2": 1.89, "CCSD(T)": 1.89, "ZBL": 2.02, "Kr–C": 1.83, "Molière": 2.13}, "formulas'_errors_in_%_of_r²SCAN's_area": {"ZBL": 7.0, "Kr–C": -3.3, "Molière": 12.9}, "nuclear_stopping": {"Se on Tl": {"energy_in_the_laboratory_eV": 1386, "eV_Å²": {"r²SCAN": 1050.0, "ZBL": 1130.0}}, "Tl on Se": {"energy_in_the_laboratory_eV": 3588, "eV_Å²": {"r²SCAN": 2730.0, "ZBL": 2920.0}}}}, {"energy_eV": 3000, "area_Å²": {"r²SCAN": 1.04, "LDA": 1.03, "PBE0": 1.03, "ωB97M-V": 1.03, "Hartree–Fock": 1.04, "MP2": 1.04, "CCSD(T)": 1.04, "ZBL": 1.11, "Kr–C": 1.01, "Molière": 1.2}, "formulas'_errors_in_%_of_r²SCAN's_area": {"ZBL": 7.4, "Kr–C": -2.1, "Molière": 16.2}, "nuclear_stopping": {"Se on Tl": {"energy_in_the_laboratory_eV": 4159, "eV_Å²": {"r²SCAN": 1730.0, "ZBL": 1860.0}}, "Tl on Se": {"energy_in_the_laboratory_eV": 10764, "eV_Å²": {"r²SCAN": 4480.0, "ZBL": 4810.0}}}}]}, "electronic_states": {"about": "In r²SCAN. The screening is the energy as a share of the bare nuclei's repulsion. The spin is the excess of electrons with one spin over those with the other, or 2S. Where S² is well over S(S + 1), the determinant mixes several spin states, and its spin needn't be the true ground state's. Other methods' spins are given where their lowest configuration's differs. A dipole is positive if the second atom's end is. The next configuration's energy is over the lowest's, and is given only where one that was run lies within 1 eV. It has to differ in its numbers of σ, π, δ or φ electrons, or of doubly filled orbitals.", "values": [{"distance_Å": 0.35, "screening": 0.0834, "electrons": "40 σ, 48 π, 20 δ, 7 φ", "spin": 1, "S²": 0.75, "highest_filled_level_eV": -4.39, "dipole_D": -3.9, "next_configuration_eV": 0.36, "starts_tried": 21}, {"distance_Å": 0.4, "screening": 0.0658, "electrons": "41 σ, 48 π, 20 δ, 6 φ", "spin": 1, "S²": 1.75, "highest_filled_level_eV": -4.16, "dipole_D": -3.53, "spin_in_other_methods": {"LDA": 3, "PBE0": 3, "ωB97M-V": 3, "Hartree–Fock": 3}, "next_configuration_eV": 0.77, "starts_tried": 29}, {"distance_Å": 0.45, "screening": 0.0523, "electrons": "41 σ, 48 π, 22 δ, 4 φ", "spin": 3, "S²": 3.77, "highest_filled_level_eV": -2.93, "dipole_D": -0.27, "spin_in_other_methods": {"LDA": 1, "ωB97M-V": 1}, "next_configuration_eV": 0.17, "starts_tried": 23}, {"distance_Å": 0.5, "screening": 0.0414, "electrons": "42 σ, 48 π, 21 δ, 4 φ", "spin": 1, "S²": 0.82, "highest_filled_level_eV": -3.05, "dipole_D": 3.54, "next_configuration_eV": 0.55, "starts_tried": 17}, {"distance_Å": 0.6, "screening": 0.0265, "electrons": "43 σ, 48 π, 20 δ, 4 φ", "spin": 1, "S²": 0.76, "highest_filled_level_eV": -3.27, "dipole_D": 1.74, "next_configuration_eV": 0.49, "starts_tried": 15}, {"distance_Å": 0.7, "screening": 0.0179, "electrons": "43 σ, 48 π, 20 δ, 4 φ", "spin": 1, "S²": 0.76, "highest_filled_level_eV": -2.73, "dipole_D": 0.02, "starts_tried": 14}, {"distance_Å": 0.8, "screening": 0.0124, "electrons": "43 σ, 48 π, 20 δ, 4 φ", "spin": 1, "S²": 0.76, "highest_filled_level_eV": -2.29, "dipole_D": -1.49, "starts_tried": 9}, {"distance_Å": 0.9, "screening": 0.00854, "electrons": "43 σ, 48 π, 20 δ, 4 φ", "spin": 1, "S²": 0.75, "highest_filled_level_eV": -2.43, "dipole_D": -1.07, "starts_tried": 6}, {"distance_Å": 1.0, "screening": 0.00587, "electrons": "43 σ, 48 π, 20 δ, 4 φ", "spin": 1, "S²": 0.75, "highest_filled_level_eV": -2.73, "dipole_D": -0.91, "starts_tried": 6}, {"distance_Å": 1.1, "screening": 0.00406, "electrons": "43 σ, 48 π, 20 δ, 4 φ", "spin": 1, "S²": 0.75, "highest_filled_level_eV": -3.12, "dipole_D": -0.68, "starts_tried": 6}, {"distance_Å": 1.2, "screening": 0.00281, "electrons": "43 σ, 48 π, 20 δ, 4 φ", "spin": 1, "S²": 0.75, "highest_filled_level_eV": -3.52, "dipole_D": -0.42, "starts_tried": 6}, {"distance_Å": 1.3, "screening": 0.00195, "electrons": "43 σ, 48 π, 20 δ, 4 φ", "spin": 1, "S²": 0.75, "highest_filled_level_eV": -3.89, "dipole_D": -0.17, "starts_tried": 6}, {"distance_Å": 1.4, "screening": 0.00134, "electrons": "43 σ, 48 π, 20 δ, 4 φ", "spin": 1, "S²": 0.75, "highest_filled_level_eV": -4.24, "dipole_D": 0.1, "starts_tried": 6}, {"distance_Å": 1.5, "screening": 0.000902, "electrons": "43 σ, 48 π, 20 δ, 4 φ", "spin": 1, "S²": 0.75, "highest_filled_level_eV": -4.58, "dipole_D": 0.39, "starts_tried": 6}, {"distance_Å": 1.6, "screening": 0.000584, "electrons": "43 σ, 48 π, 20 δ, 4 φ", "spin": 1, "S²": 0.76, "highest_filled_level_eV": -4.9, "dipole_D": 0.7, "starts_tried": 7}, {"distance_Å": 1.8, "screening": 0.000183, "electrons": "43 σ, 48 π, 20 δ, 4 φ", "spin": 1, "S²": 0.76, "highest_filled_level_eV": -5.48, "dipole_D": 1.41, "starts_tried": 6}, {"distance_Å": 2.0, "screening": -2.42e-05, "electrons": "43 σ, 48 π, 20 δ, 4 φ", "spin": 1, "S²": 0.76, "highest_filled_level_eV": -5.95, "dipole_D": 2.17, "starts_tried": 6}, {"distance_Å": 2.2, "screening": -0.000124, "electrons": "43 σ, 48 π, 20 δ, 4 φ", "spin": 1, "S²": 0.76, "highest_filled_level_eV": -6.0, "dipole_D": 2.94, "next_configuration_eV": 0.89, "starts_tried": 6}]}, "convergence_with_the_basis": [{"distance_Å": 0.5, "r²SCAN_eV": {"double_zeta": 3312.4, "triple_zeta": 3283.1, "quadruple_zeta": 3279.1}, "triple_over_quadruple_in_%": 0.1}, {"distance_Å": 0.9, "r²SCAN_eV": {"double_zeta": 379.4, "triple_zeta": 376.1, "quadruple_zeta": 374.5}, "triple_over_quadruple_in_%": 0.4}, {"distance_Å": 1.5, "r²SCAN_eV": {"double_zeta": 24.22, "triple_zeta": 23.86, "quadruple_zeta": 23.75}, "triple_over_quadruple_in_%": 0.5}, {"distance_Å": 1.8, "r²SCAN_eV": {"double_zeta": 4.126, "triple_zeta": 4.029, "quadruple_zeta": 3.986}, "triple_over_quadruple_in_%": 1.1}], "against_VASP": {"about": "How close VASP's PAW files can come. These are other runs than those above: r²SCAN without spin and with Fermi smearing of 0.3 eV, for the pair and its atoms, so that both codes treat spin and occupations alike. The values are free energies. VASP had its PBE-made files, a cubic box of 11 Å and the stated cutoff. Its error is against PySCF with all electrons, and includes those of its frozen cores, its overlapping spheres, its cutoff and its box, and that of PySCF's basis. The box's reached 3.5% in tests with Cs, at 3 eV. VASP's error is given as a percentage only where the all-electron repulsion is over 3 eV. A null is a run that didn't converge or finish, as VASP's may not where its spheres overlap far.", "values": [{"distance_Å": 1.1, "all_electrons_eV": 146.3, "VASP_eV": {"Se and Tl at 400 eV": 83.47, "Se and Tl_d at 400 eV": 116.7, "Se_sv_GW and Tl_sv_GW at 900 eV": 157.6}, "error_in_%": {"Se and Tl at 400 eV": -42.9, "Se and Tl_d at 400 eV": -20.2, "Se_sv_GW and Tl_sv_GW at 900 eV": 7.8}}, {"distance_Å": 1.2, "all_electrons_eV": 93.02, "VASP_eV": {"Se and Tl at 400 eV": 65.17, "Se and Tl_d at 400 eV": 82.02, "Se_sv_GW and Tl_sv_GW at 900 eV": 96.0}, "error_in_%": {"Se and Tl at 400 eV": -29.9, "Se and Tl_d at 400 eV": -11.8, "Se_sv_GW and Tl_sv_GW at 900 eV": 3.2}}, {"distance_Å": 1.3, "all_electrons_eV": 59.59, "VASP_eV": {"Se and Tl at 400 eV": 49.84, "Se and Tl_d at 400 eV": 56.39, "Se_sv_GW and Tl_sv_GW at 900 eV": 60.29}, "error_in_%": {"Se and Tl at 400 eV": -16.4, "Se and Tl_d at 400 eV": -5.4, "Se_sv_GW and Tl_sv_GW at 900 eV": 1.2}}, {"distance_Å": 1.4, "all_electrons_eV": 38.08, "VASP_eV": {"Se and Tl at 400 eV": 36.89, "Se and Tl_d at 400 eV": 37.54, "Se_sv_GW and Tl_sv_GW at 900 eV": 38.34}, "error_in_%": {"Se and Tl at 400 eV": -3.1, "Se and Tl_d at 400 eV": -1.4, "Se_sv_GW and Tl_sv_GW at 900 eV": 0.7}}, {"distance_Å": 1.5, "all_electrons_eV": 23.96, "VASP_eV": {"Se and Tl at 400 eV": 26.07, "Se and Tl_d at 400 eV": 24.06, "Se_sv_GW and Tl_sv_GW at 900 eV": 24.11}, "error_in_%": {"Se and Tl at 400 eV": 8.8, "Se and Tl_d at 400 eV": 0.4, "Se_sv_GW and Tl_sv_GW at 900 eV": 0.6}}, {"distance_Å": 1.6, "all_electrons_eV": 14.58, "VASP_eV": {"Se and Tl at 400 eV": 17.37, "Se and Tl_d at 400 eV": 14.72, "Se_sv_GW and Tl_sv_GW at 900 eV": 14.65}, "error_in_%": {"Se and Tl at 400 eV": 19.2, "Se and Tl_d at 400 eV": 1.0, "Se_sv_GW and Tl_sv_GW at 900 eV": 0.5}}, {"distance_Å": 1.8, "all_electrons_eV": 4.143, "VASP_eV": {"Se and Tl at 400 eV": 5.981, "Se and Tl_d at 400 eV": 4.184, "Se_sv_GW and Tl_sv_GW at 900 eV": 4.148}, "error_in_%": {"Se and Tl at 400 eV": 44.4, "Se and Tl_d at 400 eV": 1.0, "Se_sv_GW and Tl_sv_GW at 900 eV": 0.1}}, {"distance_Å": 2.0, "all_electrons_eV": -0.395, "VASP_eV": {"Se and Tl at 400 eV": 0.504, "Se and Tl_d at 400 eV": -0.393, "Se_sv_GW and Tl_sv_GW at 900 eV": -0.402}}, {"distance_Å": 2.2, "all_electrons_eV": -2.259, "VASP_eV": {"Se and Tl at 400 eV": -1.831, "Se and Tl_d at 400 eV": -2.262, "Se_sv_GW and Tl_sv_GW at 900 eV": -2.268}}, {"distance_Å": 2.4, "all_electrons_eV": -2.961, "VASP_eV": {"Se and Tl at 400 eV": -2.783, "Se and Tl_d at 400 eV": -2.965, "Se_sv_GW and Tl_sv_GW at 900 eV": -2.972}}]}, "run_times": ["a free atom's levels in PySCF, in r²SCAN and then Hartree–Fock, to choose its frozen core, 2 runs (1 atoms): 7 to 9 s each on 16 vCPUs (AMD EPYC).", "all-electron runs of a free atom in PySCF: a search of its configurations in r²SCAN, and then LDA, PBE0, ωB97M-V, Hartree–Fock, MP2 and CCSD(T), 2 runs (1 atoms): 16 to 54 s each on 16 vCPUs (AMD EPYC).", "all-electron runs of the pair at each distance in PySCF: a search of its configurations in r²SCAN, and then LDA, PBE0, ωB97M-V, Hartree–Fock, MP2 and CCSD(T) (2 atoms): 5,538 s on 32 vCPUs (Intel Xeon).", "a search of the pair's configurations, in all-electron Hartree–Fock in PySCF (2 atoms): 751 s on 32 vCPUs (AMD EPYC).", "all-electron r²SCAN single points without spin in PySCF, of the pair and its atoms (2 atoms): 228 s on 16 vCPUs (Intel Xeon)."]}